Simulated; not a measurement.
{"formula": "Ce2Re2Si2C", "space_group": "C2/m", "property": "Bader charges", "method": {"name": "r²SCAN, with Bader's analysis of the density", "program": "our DFT code", "known_error": "In our tests on over 100 crystals, our DFT code's and VASP's mean charges of an element differed by 0.01 e in the median, and by about 0.3 e at most, in perchlorates, where our DFT code's match a calculation with all the electrons."}, "notes": ["A Bader charge is not an oxidation state: in a salt it's usually smaller, and in an alloy it also counts how the atoms share the space.", "Our own script averages the atoms' charges, and gives any maximum of the density on a bond between two like atoms of a non-metal or metalloid to those atoms.", "Electrons between the atoms, as in an electride, count as an atom's unless the density has a maximum there.", "The values leave out spin–orbit coupling.", "The remaining notes are on the crystal's structure and ground state.", "r²SCAN leaves the 4f electron of trivalent Ce at the Fermi level, which can make an insulator a metal. A partly filled 4f shell has several states in r²SCAN, and a calculation can end in one that is up to 0.1 eV per atom above the lowest.", "r²SCAN can give a metal moments that are too large, or that the real one lacks, and can choose the wrong order."], "caution": "The crystal's structure or ground state is in some doubt; see the notes after the results.", "values": {"mean_charges_e": {"Ce": 1.51, "Re": -0.37, "Si": -0.44, "C": -1.41}, "mean_basin_volumes_Å3": {"Ce": 19.9, "Re": 19.8, "Si": 17.9, "C": 12.3}}, "structure": {"cell": {"a": 11.119, "b": 4.128, "c": 7.14, "beta": 128.87}, "sites": [["Ce", "4i", 0.4301, 0, 0.7], ["Re", "4i", 0.2052, 0, 0.0913], ["Si", "4i", 0.1508, 0, 0.7025], ["C", "2a", 0, 0, 0]], "relaxed_in": "r²SCAN", "starting_structure": "a calculated one from the Materials Project"}, "ground_state": {"method": "r²SCAN", "program": "our DFT code", "energy_above_hull_meV_per_atom": 0, "magnetic_order": "antiferromagnetic", "kind_of_order_is_decided_in_this_method": false}, "notes_on_the_results": {"notes": ["The remaining notes are on the crystal's structure and ground state.", "The magnetic order is undecided, since the lowest states are too close to rank with confidence."]}, "run_times": {"this_property": ["Our DFT code, r²SCAN single point with Bader charges (14 atoms, 384 k-points, spin-polarised): 2.2 min on 16 vCPUs (Intel Xeon)."]}}